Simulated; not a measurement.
{"formula": "SrMg2Pt", "space_group": "Cmcm", "property": "vacancy", "of": {"defect": "Mg vacancy", "charge": 0}, "method": {"name": "r²SCAN supercell, relaxed in a fixed cell", "program": "dft", "known_error": "In 25 pure metals the vacancy's energy was 0.3 eV from the measured one on average and up to 1.1 eV off; no alloy or metallic compound was checked, and of magnetic compounds only two oxides, whose O vacancies were 0.3 and 0.9 eV too high."}, "notes": ["It is in a supercell of 48 atoms that repeats every 11.3 Å.", "In the compound the chemical potential of Mg is at most its element's, and wherever it is lower, the vacancy costs less by as much.", "The values leave out spin–orbit coupling."], "values": {"formation_energy_with_its_atom_put_in_its_element_eV": 1.29, "the_same_with_no_atom_moved_eV": 1.53, "element_as": "hcp Mg (space group P6_3/mmc)", "change_of_net_moment_muB": 0.0}, "structure": {"cell": {"a": 4.338, "b": 11.295, "c": 8.131}, "sites": [["Sr", "4c", 0, 0.0515, 0.25], ["Mg", "8f", 0, 0.3297, 0.0617], ["Pt", "4c", 0, 0.7691, 0.25]], "relaxed_in": "r²SCAN", "starting_structure": "a calculated one from the Materials Cloud three-dimensional crystals database, as copied in the data set Massive Atomic Diversity"}, "ground_state": {"method": "r²SCAN", "program": "dft", "energy_above_hull_meV_per_atom": 0, "magnetic_order": "none"}, "notes_on_the_results": {"notes": ["Relaxing moves the nearest atoms: 3 Pt by 0.14 Å outwards on average; 3 Mg by 0.06 to 0.24 Å inwards.", "A learned potential (PET-OMat) gave DFT its first guess, and found no other low minimum by pushing the atoms around this vacancy."]}, "run_times": {"this_property": ["The learned potential PET-OMat, relaxations of a supercell with a vacancy (47 atoms, 1 defect position): 25 s on 16 vCPUs (AMD EPYC).", "r²SCAN relaxation in a fixed cell, 2 runs (16 k-points, 4 steps): 34 s (48 atoms) and 45 s (47 atoms) on 16 vCPUs (AMD EPYC).", "r²SCAN single point, 5 runs: from 10 s (8 atoms, 750 k-points) to 2.0 min (47 atoms, 5×5×5 k-mesh) on 16 vCPUs (AMD EPYC), summing to 6.0 min.", "r²SCAN single point (8 atoms, 96 k-points): 6 s on 4 vCPUs (AMD EPYC).", "Together these used 2.1 vCPU-hours.", "Its runs, timed or not, include those on the perfect crystal, but not any shared ones behind its element's energy."]}}